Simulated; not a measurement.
{"formula": "Y3MgAgAu2In2", "space_group": "Amm2", "property": "optical response and colour of a metal", "method": {"name": "r²SCAN", "program": "dft", "known_error": "In our tests on 21 metals, its reflectance near 633 nm missed the measured one by 4 percentage points in the median, but by 19 to 28 in copper, TiN and AuAl₂, and in an earlier test by 38 in VN."}, "notes": ["The spectrum is that of independent particles, without local fields or spin–orbit coupling. The free electrons' damping isn't calculated, but taken as 0.1 eV. The transitions between bands are smeared by 0.1 eV, and their lifetimes, which would smooth peaks and dips, are left out.", "A reflectance is a flat surface's at normal incidence, and the colour is that of its mirror reflection in daylight. They and ε are means over polarisations. The film is free-standing and has that mean ε, and the sunlight is AM1.5G. The sphere is far smaller than the wavelength, and a value for a range is a mean over photon energy.", "r²SCAN puts the filled d bands of Au too high, so any transitions from them begin too low, in a true metal by some tenths of an eV.", "The lowest plasmon is taken as the first energy at which ε₁ rises through zero with an ε₂ under 2, or under 5 if that zero is sharp. The strongest peak of energy loss can lie far higher. Over 8 eV ε₁ often grazes zero, so the plasmon can be many eV wide, and another zero could have counted. Its energy hasn't been tested against measurement."], "values": {"unscreened_plasma_energy_of_free_electrons_eV": 3.77, "least_unscreened_plasma_energy_over_polarisations_eV": 2.62, "polarisation_of_plasmon_and_onset": "along a", "lowest_plasmon_eV": 11.17, "interband_onset_eV": null, "reflectance_percent": {"450 nm": 51, "550 nm": 54, "633 nm": 58, "650 nm": 59}, "permittivity_at_633_nm": {"ε1": -3.9, "ε2": 19}, "interband_ε2": {"0.5 eV": 23, "0.75 eV": 28, "1 eV": 35, "1.25 eV": 36, "1.5 eV": 27, "2 eV": 18, "3 eV": 14, "5 eV": 6.2}, "plasmonic_quality_−ε1/ε2_at_633_nm": 0.21, "colour_CIELAB": {"L*": 78, "a*": 2, "b*": 2, "C*": 3}, "sunlight_absorbed_by_an_opaque_piece_percent": 41, "daylight_through_a_10_nm_film_percent": 26, "width_of_hyperbolic_range_eV": 0.0, "absorption_of_a_small_sphere_in_water_um2_per_um3": {"400 to 700 nm": 18, "700 to 1350 nm": 4.6}, "mean_interband_ε2_from_800_to_2500_nm": 31}, "structure": {"cell": {"a": 3.929, "b": 13.546, "c": 7.717}, "sites": [["Y", "2a", 0, 0, 0], ["Y", "4d", 0, 0.2065, 0.3839], ["Mg", "2b", 0.5, 0, 0.336], ["Ag", "2a", 0, 0, 0.5836], ["Au", "4e", 0.5, 0.1622, 0.0944], ["In", "4e", 0.5, 0.1297, 0.7144]], "relaxed_in": "r²SCAN", "starting_structure": "a calculated one from the Open Quantum Materials Database"}, "ground_state": {"method": "r²SCAN", "program": "dft", "energy_above_hull_meV_per_atom": 0, "magnetic_order": "none"}, "notes_on_the_results": {"notes": ["The free electrons' plasma energy is 3.77 eV (5.4 along a, 2.6 along b and 2.6 along c). The plasmon is given for light polarised along a, where the crystal conducts best. With the transitions between bands, the lowest plasmon lies at 11.17 eV, where that polarisation's ε₁ rises through zero and ε₂, with the free electrons' part, is 0.87.", "Up to 8 eV, the mean ε₂ of the transitions between bands has a local peak of 40 at 1.1 eV. For light polarised along a, the ε₂ of the transitions between bands is already over 1 at 0.3 eV, the lowest energy that is looked at, so no onset is given. A clear window, in which it stays under 1 just above the plasmon, is looked for only where the plasmon lies under 5 eV.", "At 633 nm, depending on the polarisation, it reflects 58% along a, 62% along b and 53% along c, a contrast of 9 points.", "The absorption of a small sphere of it in water has no strong, clear peak between 0.5 and 5 eV, but rises to 83 μm² per μm³ by 5 eV. The sphere's plasmon needs ε₁ near −3.5 and a small ε₂.", "From 0.42 eV to 1.72 eV, ε₁ is negative for one polarisation and positive for another, and that is the widest of several such stretches. But to count as hyperbolic it has to be larger in size than ε₂ in both, and no such range is 0.05 eV wide. Within that stretch it comes nearest at 0.78 eV, where ε is −26 + 23i along a, 22 + 42i along b and 27 + 30i along c."]}, "run_times": {"this_property": ["r²SCAN single point with independent-particle optics (9 atoms, 288 k-points, 73 empty bands, k·p interpolation between the k-points): 76 min on 4 vCPUs (AMD EPYC)."]}}